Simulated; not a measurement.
{"formula": "PdPt6Zn", "space_group": "P4/mmm", "property": "relaxed structure and formation energy", "method": {"name": "r²SCAN", "program": "our DFT code", "known_error": "On alloys and other crystals with few anions or none in our tests, it missed measured formation enthalpies by 0.05 eV per atom and volumes by 1.5% on average. Its competing phases and elements may have used any of our builds. Put on one zero, their energies agreed within 0.13 meV per atom in nine of ten, but about one magnetic run in fifty ended in another state."}, "notes": ["A learned potential took the relaxation's first steps, and DFT finished it. No distortion of lower symmetry was looked for, except any that an order of spins or orbitals brings, so the crystal may be unstable against one.", "The values with spin–orbit coupling rest on a further run, with no atom moved. All the others leave it out. In our tests on six compounds, our DFT code and VASP differed by 0.01 eV per atom on average in the coupling's effect on the formation energy.", "The hull is built from a list of measured and predicted phases of these elements, in the same method. Most of those were relaxed by a learned potential and then loosely by DFT, which in a few left the potential's cell as it was.", "In our tests the cohesive energies of 22 transition metals missed by 0.4 eV per atom on average, and a compound carries its elements' errors in proportion.", "The states at the Fermi level are averaged over about 0.1 eV.", "A label such as Pt1 counts that element's sites, in the structure's order.", "The formation energy is relative to fcc Pd (ferromagnetic in r²SCAN, unlike the real metal; the moments lower that metal by about 10 meV per Pd atom), fcc Pt and hcp Zn.", "Our list of phases has no other structure of this formula, so none was compared."], "structure": {"cell": {"a": 3.918, "c": 7.795}, "sites": [["Pd", "1a", 0, 0, 0], ["Pt", "1c", 0.5, 0.5, 0], ["Pt", "1d", 0.5, 0.5, 0.5], ["Pt", "4i", 0, 0.5, 0.2553], ["Zn", "1b", 0, 0, 0.5]], "relaxed_in": "r²SCAN", "before_relaxation": {"source": "a calculated one from the Alexandria database", "space_group": "P4/mmm", "cell": {"a": 3.94, "c": 7.921}, "sites": [["Pd", "1a", 0, 0, 0], ["Pt", "1c", 0.5, 0.5, 0], ["Pt", "1d", 0.5, 0.5, 0.5], ["Pt", "4i", 0, 0.5, 0.255], ["Zn", "1b", 0, 0, 0.5]]}}, "values": {"formation_energy_eV_per_atom": -0.211, "energy_above_hull_meV_per_atom": 5, "cohesive_energy_eV_per_atom": 5.17, "band_gap_eV": 0.0, "states_at_fermi_level_per_eV_per_atom": 1.0, "unenhanced_sommerfeld_coefficient_mJ_per_K2_per_mol_of_atoms": 2.36, "density_g_per_cm3": 18.62, "volume_Å3_per_atom": 14.96, "magnetic_order": "none", "formation_energy_with_spin_orbit_eV_per_atom": -0.195, "band_gap_with_spin_orbit_eV": 0.0, "states_at_fermi_level_with_spin_orbit_per_eV_per_atom": 1.03, "dimensions_of_bonding": 3, "is_polar": false, "nearest_neighbours_Å": {"Pt–Pt": 2.73, "Pt–Zn": 2.73, "Pd–Pt": 2.77}, "neighbours": {"Pd": "12 Pt (4 at 2.77 and 8 at 2.79 Å) [cuboctahedron]", "Pt1": "4 Pd at 2.77 Å and 8 Pt at 2.79 Å [cuboctahedron]", "Pt2": "8 Pt at 2.73 Å and 4 Zn at 2.77 Å [cuboctahedron]", "Pt3": "8 Pt (2 at 2.73, 4 at 2.77 and 2 at 2.79 Å), 2 Zn at 2.73 Å and 2 Pd at 2.79 Å [cuboctahedron]", "Zn": "12 Pt (8 at 2.73 and 4 at 2.77 Å) [cuboctahedron]"}, "shortest_distances_of_other_pairs_Å": {"Pd–Zn": 3.9, "Pd–Pd": 3.92, "Zn–Zn": 3.92}, "lowest_mixture_of_other_formulas": [{"formula": "Pt7Zn", "space_group": "Fm-3m", "share_of_atoms": 0.5, "formation_energy_eV_per_atom": -0.21, "structure_is_by_analogy": true}, {"formula": "Pd2Pt5Zn", "space_group": "I4/mmm", "share_of_atoms": 0.5, "formation_energy_eV_per_atom": -0.222, "structure_is_from": "Alexandria"}], "energy_above_that_mixture_meV_per_atom": 5}, "notes_on_the_results": {"notes": ["No lower state came from starting with parallel or opposed spins."]}, "run_times": {"relaxation_and_ground_state": ["The learned potential PET-MAD, first guess at the structure, which DFT may not use (8 atoms): 11 s on 4 vCPUs (AMD EPYC).", "Our DFT code, r²SCAN single point, 17 runs (8 atoms): from 7 s (294 k-points, light settings) to 17 s (294 k-points, spin-polarised, light settings) on 4 vCPUs (AMD EPYC), summing to 3.2 min.", "Our DFT code, r²SCAN relaxation (8 atoms, 294 k-points, 6 steps): 14 s on 4 vCPUs (AMD EPYC).", "Our DFT code, r²SCAN relaxation (8 atoms, 810 k-points, 4 steps): 8 s on 16 vCPUs (Intel Xeon).", "Our DFT code, r²SCAN single point with band energies (8 atoms, 384 k-points, bands at 186 k-points): 15 s on 4 vCPUs (AMD EPYC).", "Our DFT code, r²SCAN single point with density of states (8 atoms, 144 k-points, 1,152-point k-mesh for the density of states): 13 s on 4 vCPUs (AMD EPYC).", "Our DFT code, r²SCAN+SOC single point with density of states (8 atoms, 144 k-points, 1,152-point k-mesh for the density of states): 16 s on 16 vCPUs (AMD EPYC).", "Together these used 23 vCPU-minutes."]}}